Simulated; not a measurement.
{"formula": "BaIn4Sn3", "space_group": "P4/mmm", "property": "relaxed structure and formation energy", "method": {"name": "r²SCAN", "program": "dft", "known_error": "On alloys and other crystals with few anions or none in our tests, it missed measured formation enthalpies by 0.05 eV per atom and volumes by 1.5% on average. Its competing phases and elements may have used any of our builds. Put on one zero, their energies agreed within 0.13 meV per atom in nine of ten, but about one magnetic run in fifty ended in another state."}, "notes": ["A learned potential took the relaxation's first steps, and DFT finished it. No distortion of lower symmetry was looked for, except any that an order of spins or orbitals brings, so the crystal may be unstable against one.", "The values with spin–orbit coupling rest on a further run, with no atom moved. All the others leave it out.", "The hull is built from a list of measured and predicted phases of these elements, in the same method. Most of those were relaxed by a learned potential and then loosely by DFT, which in a few left the potential's cell as it was.", "The states at the Fermi level are averaged over about 0.1 eV.", "A label such as Sn1 counts that element's sites, in the structure's order.", "The formation energy is relative to bcc Ba, tetragonal In and grey Sn.", "Our list of phases has no other structure of this formula, so none was compared.", "r²SCAN puts grey tin, the reference for Sn, about 0.1 eV per atom too far below white tin, the metal (against the real difference in Mehl et al., arXiv:2010.07168). So a metal's formation energy can be about 0.1 eV too high for each Sn atom, as our fit to measured intermetallics also finds, with a wide scatter. That changes its energy above the hull only where elemental Sn is a competing phase."], "values": {"formation_energy_eV_per_atom": -0.25, "energy_above_hull_meV_per_atom": 70, "cohesive_energy_eV_per_atom": 2.93, "band_gap_eV": 0.0, "states_at_fermi_level_per_eV_per_atom": 0.31, "unenhanced_sommerfeld_coefficient_mJ_per_K2_per_mol_of_atoms": 0.74, "density_g_per_cm3": 6.4, "volume_Å3_per_atom": 30.91, "magnetic_order": "none", "formation_energy_with_spin_orbit_eV_per_atom": -0.252, "band_gap_with_spin_orbit_eV": 0.0, "states_at_fermi_level_with_spin_orbit_per_eV_per_atom": 0.32, "dimensions_of_bonding": 3, "is_polar": false, "nearest_neighbours_Å": {"Sn–Sn": 2.87, "In–In": 2.96, "In–Sn": 2.99, "Ba–In": 3.77}, "neighbours": {"Ba": "8 In at 3.77 Å and 10 Sn (2 at 4.04 and 8 at 4.16 Å)", "In": "1 In at 2.96 Å, 4 Sn (2 at 2.99 and 2 at 3.14 Å) and 2 Ba at 3.77 Å", "Sn1": "8 In at 3.14 Å and 2 Ba at 4.04 Å", "Sn2": "1 Sn at 2.87 Å, 4 In at 2.99 Å and 4 Ba at 4.16 Å"}, "lowest_mixture_of_other_formulas": [{"formula": "BaIn4", "space_group": "I4/mmm", "share_of_atoms": 0.625, "formation_energy_eV_per_atom": -0.513, "structure_is_from": "the Materials Project"}, {"formula": "Sn", "share_of_atoms": 0.375}], "energy_above_that_mixture_meV_per_atom": 70}, "structure": {"cell": {"a": 5.53, "c": 8.087}, "sites": [["Ba", "1a", 0, 0, 0], ["In", "4i", 0, 0.5, 0.3172], ["Sn", "1b", 0, 0, 0.5], ["Sn", "2h", 0.5, 0.5, 0.1774]], "relaxed_in": "r²SCAN", "before_relaxation": {"source": "a calculated one from the Alexandria database", "space_group": "P4/mmm", "cell": {"a": 5.58, "c": 8.153}, "sites": [["Ba", "1a", 0, 0, 0], ["In", "4i", 0, 0.5, 0.3156], ["Sn", "1b", 0, 0, 0.5], ["Sn", "2h", 0.5, 0.5, 0.1774]]}}, "notes_on_the_results": {"notes": ["No moments survive from a start with parallel spins."]}, "run_times": {"relaxation_and_ground_state": ["The learned potential PET-MAD, first guess at the structure, which DFT may not use (8 atoms): 19 s on 4 vCPUs (AMD EPYC).", "r²SCAN single point, 4 runs (8 atoms): from 7 s (150 k-points, light settings) to 14 s (384 k-points) on 4 vCPUs (AMD EPYC), summing to 41 s.", "r²SCAN relaxation (8 atoms, 150 k-points, 5 steps): 14 s on 4 vCPUs (AMD EPYC).", "r²SCAN single point with band energies (8 atoms, 245 k-points, bands at 108 k-points): 12 s on 16 vCPUs (AMD EPYC).", "r²SCAN single point with density of states (8 atoms, 72 k-points, 576-point k-mesh for the density of states): 23 s on 4 vCPUs (AMD EPYC).", "r²SCAN+SOC single point with density of states (8 atoms, 72 k-points, 576-point k-mesh for the density of states): 21 s on 16 vCPUs (AMD EPYC).", "Together these used 15 vCPU-minutes."]}}